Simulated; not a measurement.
{"series": "CF2O* → CFO* + F*, on the clean faces of conductors", "what_changes": "the face", "about": "These values are gathered from the members' own records, and the series may have further members that aren't given here. A pair of members is compared in the methods that have both. The methods disagree on it if two put it in opposite orders, each by more than any stated margin, and it's otherwise too close to tell if one is within that margin. Signs are counted likewise. A percentage is null where the mean size is within the margin. Agreement between methods doesn't show that they're right.", "quantities": [{"quantity": "the reaction's energy, in eV", "methods_and_checks": ["Plane-wave PAW DFT. rev-vdW-DF2 made the structures and vibrations, from starts that learned potentials proposed, and r²SCAN+rVV10, optB88-vdW and RPBE are single points on those structures. optB88-vdW is close kin to rev-vdW-DF2, so their agreement shows little, and RPBE has no dispersion, so it binds large fragments too weakly. A star marks what is adsorbed. Each fragment is alone in its cell on a clean face, where a film that grows is crowded and rough. Energies are electronic, with no zero-point energy unless they say so. Against 9 binding energies of H, O and small molecules on Ru, Rh and Ir, derived from measurements, the mean absolute error was 0.33 eV (29% of the mean size) in rev-vdW-DF2, 0.49 (43%) in r²SCAN+rVV10, 0.33 (29%) in optB88-vdW and 0.29 (25%) in RPBE. In rev-vdW-DF2, all of them were too strong. RPBE's error is mostly that of NH₃ and two alkanes, which it binds too weakly or not at all. In rev-vdW-DF2, 7 differences between them of over 0.2 eV (0.61 on average) were 25% off, and 100% had the right sign. So rev-vdW-DF2 missed our pass mark (0.2 eV and 25%, with differences under 50% off and 85% right in sign). Trends between faces are barely tested. No measured case had a halogen, a precursor or a large ligand, or was on Mo or a compound."], "members": [{"member": "Co(0001)", "rev-vdW-DF2": -0.99, "r²SCAN+rVV10": -1.3, "optB88-vdW": -1.04, "RPBE": -1.03}, {"member": "Cu(111)", "rev-vdW-DF2": -0.35, "r²SCAN+rVV10": -0.75, "optB88-vdW": -0.39, "RPBE": 0.18}, {"member": "Ir(100)", "rev-vdW-DF2": -0.86, "r²SCAN+rVV10": -1.0, "optB88-vdW": -0.9, "RPBE": -0.83}, {"member": "Ir(111)", "rev-vdW-DF2": -0.56, "r²SCAN+rVV10": -0.59, "optB88-vdW": -0.61, "RPBE": -0.7}, {"member": "Ir(211)", "rev-vdW-DF2": -1.09, "r²SCAN+rVV10": -1.23, "optB88-vdW": -1.12, "RPBE": -1.1}, {"member": "Mo(110)", "rev-vdW-DF2": -1.84, "r²SCAN+rVV10": -1.97, "optB88-vdW": -1.85, "RPBE": -1.74}, {"member": "Pt(111)", "rev-vdW-DF2": -0.01, "r²SCAN+rVV10": -0.17, "optB88-vdW": -0.02, "RPBE": 0.29}, {"member": "Rh(100)", "rev-vdW-DF2": -0.91, "r²SCAN+rVV10": -1.0, "optB88-vdW": -0.92, "RPBE": -0.87}, {"member": "Rh(111)", "rev-vdW-DF2": -0.5, "r²SCAN+rVV10": -0.6, "optB88-vdW": -0.55, "RPBE": -0.55}, {"member": "Rh(211)", "rev-vdW-DF2": -1.0, "r²SCAN+rVV10": -1.05, "optB88-vdW": -1.04, "RPBE": -1.2}, {"member": "Ru(0001)", "rev-vdW-DF2": -0.89, "r²SCAN+rVV10": -0.98, "optB88-vdW": -0.93, "RPBE": -0.93}, {"member": "W(110)", "rev-vdW-DF2": -1.92, "r²SCAN+rVV10": -1.98, "optB88-vdW": -1.92, "RPBE": -1.86}], "agreement": {"margin": 0.05, "all methods but RPBE": {"on_each_member's_sign": {"agree": 11, "disagree": 0, "too_close_to_tell": 1}, "on_each_pair's_order": {"agree": 55, "disagree": 3, "too_close_to_tell": 8}}, "all methods": {"on_each_member's_sign": {"agree": 10, "disagree": 2}, "on_each_pair's_order": {"agree": 54, "disagree": 5, "too_close_to_tell": 7}}, "r²SCAN+rVV10 against rev-vdW-DF2": {"on_each_member's_sign": {"agree": 11, "disagree": 0, "too_close_to_tell": 1}, "on_each_pair's_order": {"agree": 55, "disagree": 3, "too_close_to_tell": 8}, "mean_difference": -0.142, "mean_absolute_difference_as_percent_of_the_mean_size": 15.6, "mean_absolute_difference_in_changes_between_members_as_percent_of_their_mean_size": 18.3}, "optB88-vdW against rev-vdW-DF2": {"on_each_member's_sign": {"agree": 11, "disagree": 0, "too_close_to_tell": 1}, "on_each_pair's_order": {"agree": 62, "disagree": 0, "too_close_to_tell": 4}, "mean_difference": -0.0308, "mean_absolute_difference_as_percent_of_the_mean_size": 3.4, "mean_absolute_difference_in_changes_between_members_as_percent_of_their_mean_size": 3.3}, "RPBE against rev-vdW-DF2": {"on_each_member's_sign": {"agree": 10, "disagree": 1, "too_close_to_tell": 1}, "on_each_pair's_order": {"agree": 61, "disagree": 1, "too_close_to_tell": 4}, "mean_difference": 0.0483, "mean_absolute_difference_as_percent_of_the_mean_size": 14.1, "mean_absolute_difference_in_changes_between_members_as_percent_of_their_mean_size": 33.6}}}, {"quantity": "the barrier, as the rise from the reactants to the highest of them, the top and the products, in eV", "methods_and_checks": ["Plane-wave PAW DFT. rev-vdW-DF2 made the structures and vibrations, from starts that learned potentials proposed, and r²SCAN+rVV10, optB88-vdW and RPBE are single points on those structures. optB88-vdW is close kin to rev-vdW-DF2, so their agreement shows little, and RPBE has no dispersion, so it binds large fragments too weakly. A star marks what is adsorbed. Each fragment is alone in its cell on a clean face, where a film that grows is crowded and rough. Energies are electronic, with no zero-point energy unless they say so. Against 15 barriers of small molecules on Ru, Rh, Ir and NiAl, derived from measurements (three are those of functionals that match molecular beams, one of them RPBE), the mean absolute error was 0.41 eV (46% of the mean size) in rev-vdW-DF2, 0.50 (55%) in r²SCAN+rVV10, 0.35 (39%) in optB88-vdW and 0.16 (18%) in RPBE. On average rev-vdW-DF2 put the 7 from the gas 0.56 eV (77%) too low, the 5 splittings on the surface 0.29 eV (31%) too low and the 3 recombinations 0.28 eV (22%) too high. In rev-vdW-DF2, 29 differences between them of over 0.2 eV (0.87 on average) were 58% off, and 86% had the right sign. So rev-vdW-DF2 missed our pass mark (0.2 eV and 25%, with differences under 50% off and 85% right in sign). RPBE met it. Trends between faces are barely tested. No measured case had a halogen, a precursor or a large ligand, or was on Mo or a silicide."]}]}